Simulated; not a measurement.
{"property": "capture of carriers at a defect's level", "host": "wurtzite ZnO", "formula": "ZnO", "space_group": "P6_3mc", "defect": "Ag on a site of Zn next to Li on a site of Zn", "symbol": "Ag_Zn–Li_Zn", "level": "(0/-1)", "series": ["Capture at the levels of Ag_Zn–Li_Zn in wurtzite ZnO", "Capture at the (0/-1) level of Ag_Zn in wurtzite ZnO, alone and with a neighbouring defect", "Capture at the (0/-1) level of Li_Zn in wurtzite ZnO, alone and with a neighbouring defect"], "method": "Every value is calculated by DFT, and not measured, in our plane-wave PAW DFT code. Each is under its method's name: the screened hybrid HSE06; DD-r²SCAN, which is r²SCAN with a share of 1/ε∞ = 0.229 of unscreened exact exchange; the middle-range hybrid HISS; or plain r²SCAN, whose gap is too narrow. The cell has 140 sites, on r²SCAN's lattice, with one mean-value k-point and smooth cutoffs centred on 510 eV (HSE06 and HISS) and 540 eV (DD-r²SCAN and r²SCAN). Each charge's start came from a search of many sites, shapes and spins in r²SCAN and HSE06, on an earlier build. HSE06 relaxed those starts. To find two states that a downhill path joins, one charge's structure is then given the other charge and relaxed. Each method relaxed both states at those spins, and followed each along the line through the minima, with closed shells kept unpolarised. Lower electronic states were searched for at both minima's structures, and not at the other points. The points take a looser SCF tolerance than the default, which moved a test's energy by under 0.2 meV. Where the carrier leaves its orbital on the defect, the difference of the two curves is extended as a straight line. Levels have Kumagai and Oba's correction (Phys. Rev. B 89, 195205), and count from that method's own band edges. The ions beyond the cell are added, as a second vibration that a point charge displaces, to the relaxation energies, Huang–Rhys factors, light, barriers and cross-sections. Cross-sections follow Alkauskas, Yan and Van de Walle (Phys. Rev. B 90, 075202), on each method's anharmonic curves. All take HSE06's electron–phonon coupling with the bands within 26 meV of the edge, uncorrected for the cell's charge, and a point charge's Sommerfeld factor at HSE06's harmonic mean mass. That analysis is by our own code. There is no spin–orbit coupling, dispersion term, vibrational entropy or narrowing of the gap by vibrations.", "lab_check": {"result": "This kind missed most of the marks that were set before it was compared with measurements. Only its levels passed. The figures are HSE06's, mostly for Si, Ge and GaN, and no gate oxide or silicon nitride was checked.", "levels": "Passed in HSE06 and DD-r²SCAN, and missed in the other two. 55 of 57 were found, and missed by 0.13 eV on average (10% of the gap), and by up to 0.67. DD-r²SCAN's missed by 0.13, HISS's by 0.18 and r²SCAN's by 0.28. Differences within a host missed by 0.14 eV, which is 90% of their mean size, though those over 0.2 eV had the right sign in 93% of pairs. The only three in oxides (Ga₂O₃ and ZnO) were all about 0.4 eV too shallow (34 to 71% of their depth). HSE06's gaps of GaN and AlN are 8% too narrow, and the other hybrids' 5 to 16% too wide. Oxides' gaps may be further off.", "relaxation_energies": "Missed. 20 were too large by 0.17 eV on average (53% of the measured mean), as an offset and not a factor, and the other hybrids' were larger still. In GaN about 0.07 eV of that comes from how the measured ones are defined. Changes within a host were good to 28%, and those over 0.1 eV had the right sign in 96% of pairs. Ten phonon energies were 37% too low, largely as they leave out the ions beyond the cell.", "light": "Missed. All 16 energies were too low, by 0.45 eV on average (17%; DD-r²SCAN's missed by 12% and HISS's by 11%) and by up to 1.3 in ZnO, though changes over 0.2 eV within a host all had the right sign. Ten widths in GaN were within 11% on average, but their order was unreliable.", "cross_sections": "Missed badly. 30 of 44 got a value. The 16 that release under three times their relaxation energy were off by a median factor of 10, and by up to 10⁵. The other 14 were off by a median factor of about 6,000, and by up to 10¹⁰ or more, nearly all too low, as were all 7 at attractive centres.", "barriers": "Missed. The cross-sections' own had a value for only 11, which missed by 0.02 eV on average, or as much as their size. Of the 16 classical barriers on the curves, 8 were under 0.1 eV, and the rest were 0.12 to 2.3 eV. So a high barrier or a small cross-section here doesn't show that the real capture is slow."}, "known_error": "A random sample, of 69 levels of 25 defects, was repeated in HSE06 in a cell about twice as large, at one k-point. In gaps over 2 eV the levels moved by 0.3% of the gap on average, the relaxation energies by 1.5% of their mean and the barriers by 5% of theirs. In narrower gaps those were 1.3%, 7% and 27%, the last mostly in a few cases. Cross-sections typically moved under twofold, but at worst by over 10⁵ (in Ge). By the later, fuller set of those repeats, about one in nine distances between the minima, and one in seven Huang–Rhys factors, moved by 10% or more. Searching 26 crossings in all coordinates changed their barriers by about 20% of their mean, and lowered 5 by over 0.1 eV. In a small cell, VASP's HSE06 repeated 172 sums of the two relaxation energies to 0.3% of their mean in the wider gaps, and to 0.5% in the narrower. In one more it ended in another electronic state, and was 55% higher. A barrier that rests on an extended curve is rough. Searching 61 defects again, with three times the random moves, found a lower state at 7 of their 183 stable charges (4%).", "definitions": "Q is the mass-weighted distance along the straight line from the higher charge's minimum (x = 0) to the lower's (x = 1). A charge's relaxation energy is its energy at the other's structure above its own minimum. Its phonon energy is from the cell's curvature along Q about that minimum, and its Huang–Rhys factor counts the phonons in its relaxation. A barrier on the curves is the least classical energy at which the two states meet, with the carrier at its band's edge. Tunnelling or a crossing off the line can make a real activation energy far lower, and a repulsive centre's field adds to it. Marcus's is (released − λ)²/4λ, for the mean relaxation energy λ, where the two are within twofold. A capture is inverted if it releases more than the final charge's relaxation energy. Light's energies are vertical ones, between the level and that band's edge. They're given where they lie in the gap and both charges keep the carrier on the defect, and don't show that it glows. A width is at half height, for a Gaussian. It takes one vibration along the line for all those in the cell, and so is narrower than they would give wherever soft and stiff ones both take part. A cross-section is for direct capture by many phonons alone, into one final structure, and is the coefficient over √(3kT/m), with the density-of-states mass. It leaves out capture through excited or hydrogen-like states, other vibrations, Auger capture and light, so a real one can be far larger. The carrier is taken to be in its band, though many oxides trap holes by themselves. A host's atom between the sites, with an empty site beside it, has sometimes just swung aside by about 1 Å, with its bonds whole. A small v is a vacancy.", "notes_with_values_in_HSE06_unless_they_name_another_method": ["Some of these results are doubtful; see the notes after them."], "band_gap_eV": {"HSE06": 2.54, "DD-r²SCAN": 3.35, "HISS": 3.46, "r²SCAN": 1.26}, "level_above_valence_band_eV": {"HSE06": 0.66, "DD-r²SCAN": 1.07, "HISS": 0.93, "r²SCAN": 0.18}, "distance_between_the_minima_u½Å": {"HSE06": 4.41, "DD-r²SCAN": 4.02, "HISS": 2.01, "r²SCAN": 4.77}, "longest_move_of_an_atom_Å": {"HSE06": 0.35, "DD-r²SCAN": 0.32, "HISS": 0.14, "r²SCAN": 0.39}, "part_of_each_relaxation_energy_from_ions_beyond_the_cell_eV": 0.21, "states": [{"charge": 0, "net_spin_μB": 2, "structure_in_HSE06": "One Ag lies on a 4-fold site of Zn, with 4 O at 2.09 to 2.13 Å. One Li lies on a 4-fold site of Zn, with 4 O at 1.94 to 2.09 Å. Those two atoms are 3.22 Å apart.", "relaxation_is_a_rough_one_from_an_extended_curve_in": "r²SCAN", "relaxation_energy_eV": {"HSE06": 0.54, "DD-r²SCAN": 0.59, "HISS": 0.65, "r²SCAN": 0.3}, "phonon_energy_meV": {"HSE06": 14, "DD-r²SCAN": 16, "HISS": 32, "r²SCAN": 7}, "Huang_Rhys_factor": {"HSE06": 26.0, "DD-r²SCAN": 27.0, "HISS": 17.0, "r²SCAN": 15.0}}, {"charge": -1, "net_spin_μB": 1, "structure_in_HSE06": "One Ag lies 0.43 Å from a 4-fold site of Zn, with 4 O at 2.02 to 2.30 Å. One Li lies on a 4-fold site of Zn, with 4 O at 1.92 to 2.09 Å. Those two atoms are 2.88 Å apart.", "relaxation_energy_eV": {"HSE06": 0.64, "DD-r²SCAN": 0.67, "HISS": 0.79, "r²SCAN": 0.36}, "phonon_energy_meV": {"HSE06": 15, "DD-r²SCAN": 16, "HISS": 34, "r²SCAN": 11}, "Huang_Rhys_factor": {"HSE06": 31.0, "DD-r²SCAN": 31.0, "HISS": 20.0, "r²SCAN": 17.0}}], "electron_capture": {"reaction": "Ag_Zn–Li_Zn(0) + e⁻ → Ag_Zn–Li_Zn(-1)", "centre": "neutral", "energy_released_eV": {"HSE06": 1.88, "DD-r²SCAN": 2.28, "HISS": 2.53, "r²SCAN": 1.08}, "barrier_rests_on_an_extended_curve_in": "HISS", "Marcus's_barrier_eV": {"HSE06": 0.7, "DD-r²SCAN": 1.08, "HISS": 1.13, "r²SCAN": 0.43}, "emitted_light_eV": {"HSE06": 1.24, "DD-r²SCAN": 1.61, "HISS": 1.74, "r²SCAN": 0.72}, "its_width_at_0_K_eV": {"HSE06": 0.33, "DD-r²SCAN": 0.35, "HISS": 0.45, "r²SCAN": 0.29}, "absorbed_light_that_frees_the_carrier_eV": {"HSE06": 2.42, "DD-r²SCAN": 2.87, "HISS": 3.18}, "doubts_on_the_cross_section": "The coupling along the line is very weak, as it is where symmetry forbids it, so other vibrations, or a band just past the edge, may carry the capture.", "direct_multiphonon_cross_section_at_300_K_cm²": {"HSE06": "under 1e-24", "DD-r²SCAN": "under 1e-24", "r²SCAN": 1.8e-22}, "in_HSE06": {"coupling_eV_per_u½Å": 0.0002, "coupling_taken_at": "Ag_Zn–Li_Zn(-1)", "Sommerfeld_factor_at_300_K": 1.0}}, "hole_capture": {"reaction": "Ag_Zn–Li_Zn(-1) + h⁺ → Ag_Zn–Li_Zn(0)", "centre": "attractive", "energy_released_eV": {"HSE06": 0.66, "DD-r²SCAN": 1.07, "HISS": 0.93, "r²SCAN": 0.18}, "barrier_rests_on_an_extended_curve_in": "HSE06, DD-r²SCAN, HISS and r²SCAN", "barrier_on_the_curves_eV": {"HSE06": 0.01, "HISS": 0.04, "r²SCAN": 0.01}, "Marcus's_barrier_eV": {"HSE06": 0.0, "DD-r²SCAN": 0.08, "HISS": 0.02, "r²SCAN": 0.02}, "emitted_light_eV": {"HSE06": 0.12, "DD-r²SCAN": 0.48, "HISS": 0.28}, "its_width_at_0_K_eV": {"DD-r²SCAN": 0.32}, "absorbed_light_that_frees_the_carrier_eV": {"HSE06": 1.31, "DD-r²SCAN": 1.74, "HISS": 1.72, "r²SCAN": 0.54}, "doubts_on_the_cross_section": "A value over 2.5e-14 cm² passes what s-wave scattering allows at 300 K, so it only shows that the capture is very fast.", "direct_multiphonon_cross_section_at_300_K_cm²": {"HSE06": 2.6e-13, "DD-r²SCAN": 1.1e-14, "r²SCAN": 3.2e-13}, "its_range_among_the_hybrids_in_decades": 1.4, "in_HSE06": {"coupling_eV_per_u½Å": 0.016, "coupling_taken_at": "Ag_Zn–Li_Zn(0)", "Sommerfeld_factor_at_300_K": 15.0, "coefficient_at_300_K_cm³_per_s": 2.3e-06, "cross_section_cm²": {"150 K": 5e-13, "450 K": 1.7e-13}, "its_activation_energy_near_300_K_eV": -0.03}}, "agreement_between_methods": {"the_level_lies": {"in the gap's lower half": "HSE06, DD-r²SCAN, HISS and r²SCAN"}, "the_lower_barrier_on_the_curves_is": {"the hole's": "HSE06, DD-r²SCAN, HISS and r²SCAN"}, "the_electron's_capture_is": {"inverted": "HSE06, DD-r²SCAN, HISS and r²SCAN"}, "the_hole's_capture_is": {"inverted": "HSE06, DD-r²SCAN and HISS", "not inverted": "r²SCAN"}, "range_of_λ_among_the_hybrids_as_percent_of_its_mean": 20}, "atoms_in_HSE06": {"orbital_that_takes_the_carrier": "By Löwdin's projections at x = 0.5 and one k-point, which can make like atoms differ, it has 26% on O5 (mostly p), 25% on Ag1 (mostly d) and 24% on O6 (mostly p), and 3% on the half of the atoms that is furthest from the defect.", "bonds_and_near_distances_that_change_most_Å_from_0_to_-1": ["O5–Ag1 2.105 → 2.302", "O6–Ag1 2.105 → 2.295", "O4–O5 3.31 → 3.42", "O4–O6 3.31 → 3.42", "O5–Zn4 2.017 → 1.938", "Zn2–O6 2.014 → 1.939", "O5–Zn3 2.023 → 1.949", "Zn1–O6 2.020 → 1.951"], "columns": "atom | place at x = 0, in Å from the defect's middle | move to x = 1, in Å | moments at x = 0 and 1, in μB | Bader charges likewise", "nearest_atoms": ["Ag1 | 0.00 0.92 -1.32 | -0.01 -0.21 0.28 | 0.61 0.43 | 1.01 0.90", "Li1 | 0.00 -0.92 1.32 | 0.00 0.06 0.05 | 0.00 0.00 | 0.89 0.89", "O1 | 1.61 -1.77 0.67 | -0.02 0.02 -0.03 | 0.00 0.00 | -1.34 -1.34", "O2 | -1.62 -1.77 0.67 | 0.02 0.03 -0.03 | 0.00 0.00 | -1.34 -1.34", "O3 | 0.00 -0.82 3.26 | 0.00 0.00 0.04 | 0.01 0.01 | -1.33 -1.34", "O4 | 0.00 1.09 0.76 | 0.00 0.09 0.17 | 0.46 0.25 | -1.03 -1.17", "O5 | -1.67 2.04 -1.94 | -0.03 -0.05 0.01 | 0.33 0.07 | -1.10 -1.26", "O6 | 1.67 2.05 -1.94 | 0.01 -0.06 0.01 | 0.32 0.08 | -1.11 -1.25", "O7 | -0.01 -1.09 -2.04 | 0.01 0.02 -0.10 | 0.07 0.09 | -1.25 -1.23", "Zn1 | 1.61 1.98 -3.96 | -0.02 -0.02 0.08 | 0.01 0.00 | 1.31 1.31", "Zn2 | 3.27 1.01 -1.29 | -0.02 0.02 -0.01 | 0.01 0.00 | 1.31 1.30", "Zn3 | -1.62 1.97 -3.96 | 0.02 -0.01 0.08 | 0.01 0.00 | 1.31 1.31", "Zn4 | -3.27 1.01 -1.29 | 0.02 0.02 -0.01 | 0.01 0.00 | 1.31 1.30"]}, "curves_in_HSE06": {"columns": "x | Q in u½Å | the cell's energy in eV above its own minimum, of Ag_Zn–Li_Zn(0) | of Ag_Zn–Li_Zn(-1). Brackets mark a point that the curve leaves out, as one charge's electrons are changing their state there or before it, and a dash one that wasn't obtained.", "points": ["-1.95 | -8.60 | 2.580 | 4.312", "-1.45 | -6.37 | 1.396 | 2.883", "-0.98 | -4.33 | 0.617 | 1.834", "-0.59 | -2.61 | 0.208 | 1.137", "0.00 | 0.00 | 0.000 | 0.434", "0.25 | 1.10 | 0.027 | 0.253", "0.50 | 2.20 | 0.095 | 0.121", "0.75 | 3.31 | 0.196 | 0.032", "1.00 | 4.41 | 0.331 | 0.000", "1.53 | 6.72 | (0.649) | 0.165", "1.99 | 8.78 | – | 0.612", "2.48 | 10.94 | – | 1.404", "3.00 | 13.22 | – | 2.603"]}, "repeats": {"HSE06_in_72_sites_at_one_k_point": {"note": "A relaxation energy is a rough one, from an extended curve.", "level_above_valence_band_eV": 0.71, "distance_u½Å": 4.27, "relaxation_energies_eV": [0.53, 0.62], "barriers_eV": {"electron": 0.8, "hole": 0.02}}}, "host_crystal": {"primitive_cell_Å": ["3.2354 0.0000 0.0000", "-1.6177 2.8020 0.0000", "0.0000 0.0000 5.2115"], "supercell_matrix": [[2, 4, -1], [1, -3, -1], [-4, -3, -1]], "nearest_image_Å": 12.4, "means_over_directions_in_r²SCAN": {"optical_permittivity": 4.36, "static_permittivity": 9.08, "mean_longitudinal_optical_phonon_meV": 70}, "masses_of_one_band_and_valley_in_HSE06": {"electron": {"density_of_states": 0.25, "harmonic_mean": 0.25}, "hole": {"density_of_states": 1.7, "harmonic_mean": 0.7}}}, "notes_on_the_results": {"notes_with_values_in_HSE06_unless_they_name_another_method": ["In HISS an atom ended over 0.25 Å from its start, so the values are for another structure than HSE06's."]}, "run_times": ["HSE06 relaxation and search for lower electronic states in our DFT code, 3 runs (140 atoms): 28 to 57 s each on one H100.", "HSE06 in our DFT code: both charges' relaxations, the points of both curves, and the searches for lower electronic states, 2 runs (72 to 140 atoms): 126 to 241 s each on one H100.", "HSE06 relaxation of the perfect supercell, and band edges in the primitive cell, in our DFT code, 2 runs (72 to 140 atoms): 13 to 16 s each on one H200.", "HSE06 electron–phonon couplings with the band edges in our DFT code (140 atoms): 161 s on one H100.", "DD-r²SCAN in our DFT code: both charges' relaxations, the points of both curves, and the searches for lower electronic states (140 atoms): 343 s on one H100.", "DD-r²SCAN relaxation of the perfect supercell, and band edges in the primitive cell, in our DFT code (140 atoms): 17 s on one H200.", "HISS in our DFT code: both charges' relaxations, the points of both curves, and the searches for lower electronic states (140 atoms): 379 s on one H100.", "HISS relaxation of the perfect supercell, and band edges in the primitive cell, in our DFT code (140 atoms): 26 s on one H200.", "r²SCAN in our DFT code: both charges' relaxations, the points of both curves, and the searches for lower electronic states (140 atoms): 1,128 s on 32 vCPUs (AMD EPYC 9755).", "r²SCAN relaxation of the perfect supercell, and band edges in the primitive cell, in our DFT code (140 atoms): 12 s on 32 vCPUs (AMD EPYC)."]}